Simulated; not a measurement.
{"formula": "BiOI", "space_group": "P4/nmm", "property": "large polarons", "method": {"name": "r²SCAN+rVV10, by Fröhlich's model and Feynman's solution of it, from the band masses, the Born charges and the vibrations at Γ, with the response to a field in r²SCAN", "program": "dft", "known_error": "In our tests on six simple semiconductors and halides, the electrons' coupling lay within 20% of the value that follows from measurements in five (listed by Devreese, arXiv:cond-mat/0004497) and was half of it in CuCl (whose measured phonon we took from memory), and holes, edges of d or f bands and compounds of Pb, Bi or Po weren't tested."}, "notes": ["Spin–orbit coupling is left out. Where an edge is made of the levels of Bi or I, other than s levels, it can change that carrier's mass severalfold, and the other values change with the mass.", "Masses are in electron masses, at the polar phonons' energy from each band edge, and α is the Fröhlich coupling. The model leaves out short-range forces, which can trap a carrier whatever its α.", "Here k is in the reciprocal vectors of the cell that is given.", "The remaining notes are on the crystal's structure and ground state.", "The gap in r²SCAN+rVV10 is typically 20 to 30% too narrow, by our tests.", "With spin–orbit coupling a gap in r²SCAN+rVV10 is usually too narrow, so it needn't be nearer the real one than the gap without."], "values": {"electron_frohlich_coupling": 1.99, "electron_polaron_binding_meV": 53, "electron_polaron_mass_m_e": 0.54, "hole_frohlich_coupling": 2.85, "hole_polaron_binding_meV": 78, "hole_polaron_mass_m_e": 1.6, "mean_longitudinal_polar_phonon_meV": 27}, "structure": {"origin_choice": 2, "cell": {"a": 3.99, "c": 9.239}, "sites": [["Bi", "2c", 0.25, 0.25, 0.1319], ["O", "2a", 0.75, 0.25, 0], ["I", "2c", 0.25, 0.25, 0.6689]], "relaxed_in": "r²SCAN+rVV10", "starting_structure": "a measured one from the Crystallography Open Database"}, "ground_state": {"method": "r²SCAN+rVV10", "program": "dft", "energy_above_hull_meV_per_atom": 0, "magnetic_order": "none"}, "notes_on_the_results": {"notes": ["ε∞ is 6.98 and ε₀ is 54.8, and 1/ε∞ − 1/ε₀, as a mean over directions, is 0.121. The longitudinal polar modes that screen most lie between 10 and 58 meV. One mean stands for them only roughly.", "Electrons, at Z: the conductivity mass is 0.31, and α uses ⟨√m⟩² = 0.47. Summed over the polar modes, α is 1.99, and with a mean phonon of 26 meV the length √(ħ/2mω) is 17.6 Å. The polaron is bound by 53.2 meV, and its mass is 0.54. With the band's anisotropy, the coupling adds to the polaron's mass, to first order, as α = 2.79 would in a round band. By direction and band, the masses run from about 0.22 to 12 or more, so one mass stands for them only roughly. The band is no ellipsoid, and by a rough estimate its warping could change the polaron's mass by a tenth to a fifth.", "Holes, at a point near k = (0.42, 0, 0.5): the conductivity mass is 0.68, and α uses ⟨√m⟩² = 0.96. Summed over the polar modes, α is 2.85, and with a mean phonon of 26 meV the length √(ħ/2mω) is 12.2 Å. The polaron is bound by 78.4 meV, and its mass is 1.6. With the band's anisotropy, the coupling adds to the polaron's mass, to first order, as α = 4.19 would in a round band. By direction and band, the masses run from about 0.25 to 4.8 or more, so one mass stands for them only roughly. Another valley at a point near k = (0.27, 0.1, 0), 0.15 eV further from the gap, is left out.", "Each band within 0.12 eV of an edge is calculated out to 0.4 Å⁻¹ from it, and interpolated smoothly between the calculated directions. The conductivity mass is from the carriers' mean squared speed in those bands, by Boltzmann's weights. Their kT is set to two fifths of the phonons' energy, so that a parabolic band's current would be carried at that energy.", "For the coupling and the range of masses, a band is taken as a parabola in each direction, which understates α and the polaron's mass where it flattens further out. Where it doesn't reach the phonons' energy, the parabola is fitted where it comes nearest to that, and is rough. In the coupling, a split-off band counts by its Boltzmann factor at 300 K, or is left out if it's over 0.04 eV away and flat in some direction. A polaron's mass is the conductivity mass times the factor that Feynman's whole solution gives for the ellipsoid that best fits its band."]}, "run_times": {"this_property": ["r²SCAN+rVV10 finite-difference Γ-point phonons with their ground state (6 atoms, 100 k-points): 25 s on 16 vCPUs (Intel Xeon).", "r²SCAN DFPT permittivity and Born charges with their ground state (6 atoms, 100 k-points, further k-points of its own for the field's response): 31 s on 4 vCPUs (AMD EPYC).", "r²SCAN+rVV10 single point with band energies, 2 runs (6 atoms, 64 k-points): 7 s (bands at 49 k-points) and 7 s (bands at 99 k-points) on 4 vCPUs (AMD EPYC).", "r²SCAN+rVV10 single point with band energies, 5 runs (6 atoms, 64 k-points): from 6 s (bands at 1 k-point) to 33 s (bands at 169 k-points) on 4 vCPUs (Intel Xeon), summing to 57 s.", "Together these used 13 vCPU-minutes."]}}